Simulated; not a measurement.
{"formula": "NiAu3As8", "space_group": "R-3", "property": "orbital make-up of the electronic states", "method": {"name": "r²SCAN, with Löwdin's projections of the states", "program": "our DFT code", "known_error": "In our tests on 61 crystals, our DFT code and VASP agreed within 0.05 eV on a centre and 1 point on a share nine times in ten, but another choice of orbitals often changes a share by 10 to 60% of itself, and typically moves a centre by 0.1 eV, or by 0.3 for an early metal's d and 0.7 for a metal's p."}, "notes": ["Our DFT code projects the states on free atoms' orbitals, made orthogonal by Löwdin's method, and our own script averages over energy, so counts and shares are approximate.", "A shell's centre is the mean energy of the middle 80% of its filled states, over all its element's atoms, and its marks are the means around their 10% and 90% points. Its count includes its share of the bonds, so a formally empty shell has one too.", "Energies are from the Fermi level, and states are counted down to −12 eV, or −17 for As 4s and As 4p. A shell may have gaps between its marks, so its centre is a mean and needn't be a level. Weight in a distant band can pull a mark far out, and the centre too.", "Densities of states are of both spins, and are converged to about 5%, except beside narrow peaks and in dips. Those at the Fermi level are averaged over about 0.1 eV, so beside a steep edge they take in its tail.", "The rest of the states lies in shells that aren't named, such as most elements' outer s, or in no orbital, as between the atoms. Most metals' empty p shells aren't projected on, so their neighbours' counts and shares take in part of that weight.", "These states are calculated without spin–orbit coupling, which would split Au 5d."], "values": {"filled_shells": {"Ni 3d": {"electrons_per_atom": 8.7, "centre_eV": -2.67, "lower_mark_eV": -4.0, "upper_mark_eV": -1.4}, "Au 5d": {"electrons_per_atom": 9.3, "centre_eV": -5.72, "lower_mark_eV": -6.9, "upper_mark_eV": -4.1}, "As 4s": {"electrons_per_atom": 1.8, "centre_eV": -11.18, "lower_mark_eV": -13.5, "upper_mark_eV": -4.6}, "As 4p": {"electrons_per_atom": 3.4, "centre_eV": -3.84, "lower_mark_eV": -7.9, "upper_mark_eV": -1.1}}, "states_at_the_fermi_level_per_eV_per_atom": 0.42, "mean_states_per_eV_per_atom_in_ranges_from_the_fermi_level": {"−1.5 to 0 eV": 0.35, "−0.3 to 0 eV": 0.43, "0 to 0.3 eV": 0.46, "0 to 1.5 eV": 0.44}, "shares_at_the_fermi_level_percent": {"As 4p": 60, "Ni 3d": 13, "Au 5d": 12, "As 4s": 10, "the rest": 4}, "states_at_the_fermi_level_per_eV_per_atom_of_its_element": {"Ni 3d": 0.64, "Au 5d": 0.21, "As 4s": 0.065, "As 4p": 0.38}}, "structure": {"cell": {"a": 8.65, "c": 10.604}, "sites": [["Ni", "3a", 0, 0, 0], ["Au", "9e", 0.5, 0, 0], ["As", "6c", 0, 0, 0.386], ["As", "18f", 0.0154, 0.2443, 0.8777]], "relaxed_in": "r²SCAN", "starting_structure": "a calculated one, made by putting other elements into a structure from the Materials Project or the Crystallography Open Database and relaxing it with the learned potential PET-OMat"}, "ground_state": {"method": "r²SCAN", "program": "our DFT code", "energy_above_hull_meV_per_atom": 38, "magnetic_order": "none"}, "notes_on_the_results": {"notes": ["Within 1.5 eV of the Fermi level the density of states, per eV and atom and averaged over about 0.1 eV, is highest (0.71) at +1.30 eV. Within 1.5 eV of the Fermi level it is lowest (0.16) at −0.75 eV."]}, "run_times": {"this_property": ["Our DFT code, r²SCAN single point with density of states (12 atoms, 6×6×6 k-mesh, 11×11×11 k-mesh for the density of states): 30 s on 16 vCPUs (AMD EPYC)."]}}